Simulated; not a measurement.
{"formula": "TlSnCl3", "space_group": "Cmcm", "property": "effective masses", "method": {"name": "r²SCAN+rVV10 without spin–orbit coupling or phonons, as the bare bands' conductivity masses, averaged over each edge's carriers at 300 K", "program": "The DFT code and BoltzTraP2 26.3.1", "known_error": "In our tests against HSE06 with spin–orbit coupling, r²SCAN's mean masses were 8% off for the electrons of 12 semiconductors and 13% off for the holes of nine, which were mostly too light."}, "notes": ["A carrier's mass is the harmonic mean over directions.", "The distance to the next band is the least at one k-point, among the states within 0.1 eV of the edge.", "Spin–orbit coupling on its heavy atoms can change the masses markedly.", "Coordinates of k are in the reciprocal axes of the conventional cell.", "The remaining notes are on the crystal's structure and ground state.", "Without spin–orbit coupling, the gap in r²SCAN+rVV10 of a halide of Tl or Pb is typically about 10% too narrow.", "With spin–orbit coupling a gap in r²SCAN+rVV10 is usually too narrow, so it needn't be nearer the real one than the gap without."], "structure": {"cell": {"a": 4.185, "b": 13.052, "c": 10.615}, "sites": [["Tl", "4c", 0, 0.2497, 0.25], ["Sn", "4a", 0, 0, 0], ["Cl", "4c", 0, 0.932, 0.25], ["Cl", "8f", 0, 0.3581, 0.5519]], "relaxed_in": "r²SCAN+rVV10", "starting_structure": "a calculated one from the Open Quantum Materials Database"}, "values": {"electron_mass_mₑ": 0.5, "electron_masses_by_direction_mₑ": {"along a": 0.29, "along b": 0.55, "along c": 1.4}, "electron_density_of_states_mass_mₑ": 0.61, "effective_density_of_conduction_states_at_300_K_per_cm3": 1.2e+19, "conduction_bottom_at": "zone-boundary point k = (0, 1, 0)", "distance_to_the_next_conduction_band_eV": 0.41, "hole_mass_mₑ": 0.65, "hole_masses_by_direction_mₑ": {"along c": 0.36, "along a": 0.84, "along b": 1.6}, "hole_density_of_states_mass_mₑ": 1.2, "effective_density_of_valence_states_at_300_K_per_cm3": 3.1e+19, "valence_top_at": "near k = (0.28, 0, 0)", "distance_to_the_next_valence_band_eV": 0.66}, "ground_state": {"method": "r²SCAN+rVV10", "program": "dft", "energy_above_hull_meV_per_atom": 33, "magnetic_order": "none"}, "notes_on_the_results": {"notes": ["The remaining notes are on the crystal's structure and ground state.", "Another structure of this formula, one built by analogy with a form of CsSnCl₃, in space group P2_1/c, lies 23 meV per atom below the crystal."]}, "run_times": {"this_property": ["r²SCAN+rVV10 single point with band energies, 6 runs (10 atoms, 48 k-points): from 9 s (bands at 50 k-points) to 19 s (bands at 320 k-points) on 16 vCPUs (Intel Xeon), summing to 84 s.", "BoltzTraP2, band interpolation and Boltzmann transport (10 atoms, 3 bands, 555 irreducible k-points): 15 s on 4 vCPUs (AMD EPYC).", "Together these used 23 vCPU-minutes."]}}